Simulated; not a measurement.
{"formula": "NaYCl4", "space_group": "P2/c", "property": "spin–orbit splittings at the band edges", "method": {"name": "r²SCAN with spin–orbit coupling", "program": "dft", "known_error": "In our tests on 11 semiconductors with no atom heavier than tellurium, r²SCAN's split-off energies were typically 5% under the measured ones (in Carrier and Wei, arXiv:cond-mat/0403409), while its gaps are usually too narrow, and its spin splittings have had only one test against measurement (Sakano et al., arXiv:1205.3005)."}, "notes": ["The bands, and so the gap, were made self-consistent with spin–orbit coupling, with no atom moved.", "The crystal has an inversion, which with time reversal keeps every level twofold, so no band's spins are split.", "Coordinates of k are in the reciprocal axes of the conventional cell.", "The remaining notes are on the crystal's structure and ground state.", "The gap of a halide in r²SCAN+rVV10 is typically 25 to 35% too narrow, by our tests."], "caution": "The crystal's structure or ground state is in some doubt; see the notes after the results.", "structure": {"cell": {"a": 6.253, "b": 7.593, "c": 6.736, "beta": 91.2}, "sites": [["Na", "2e", 0, 0.145, 0.25], ["Y", "2f", 0.5, 0.6595, 0.25], ["Cl", "4g", 0.2457, 0.1182, 0.5871], ["Cl", "4g", 0.2678, 0.3959, 0.0716]], "relaxed_in": "r²SCAN+rVV10", "starting_structure": "a guess, made by putting other elements into another crystal's structure, and relaxing or resizing it with learned potentials"}, "values": {"r²SCAN_gap_without_the_coupling_eV": 5.15, "r²SCAN_gap_with_the_coupling_eV": 5.15, "valence_top_at": "near k = (0, 0.5, 0.08)", "conduction_bottom_at": "near k = (0.06, 0, 0.44)", "valence_spin_splitting_meV": 0, "valence_spin_splitting_coefficient_α_eV_Å": 0, "conduction_spin_splitting_meV": 0, "conduction_spin_splitting_coefficient_α_eV_Å": 0}, "ground_state": {"method": "r²SCAN+rVV10", "program": "dft", "energy_above_hull_meV_per_atom": 9, "magnetic_order": "none"}, "notes_on_the_results": {"notes": ["Without the coupling, neither edge is a threefold level that lies clear of the other bands, so no split-off energy is given.", "The remaining notes are on the crystal's structure and ground state.", "The crystal lies 9 meV per atom above another structure of this formula, one from the Materials Project in space group P-1."]}, "run_times": {"this_property": ["r²SCAN single point, 2 runs (12 atoms): 13 s (36 k-points) and 19 s (120 k-points) on 4 vCPUs (Intel Xeon).", "r²SCAN single point with band energies (12 atoms, 36 k-points, bands at 74 k-points): 8 s on 16 vCPUs (Intel Xeon).", "r²SCAN single point with band energies, 2 runs (12 atoms, 36 k-points, bands at 25 k-points): 15 s each on 4 vCPUs (Intel Xeon).", "r²SCAN+SOC single point with band energies (12 atoms, 36 k-points, with a search for the band edges over many further k-points): 15 s on 16 vCPUs (Intel Xeon).", "Together these used 10 vCPU-minutes."]}}